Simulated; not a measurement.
{"formula": "MgGaF5", "space_group": "C222_1", "property": "point defect", "of": {"defect": "F vacancy", "site": ["F", "8c", 0.1953, 0.1018, 0.9973]}, "method": {"name": "DD-RSH-CAM supercell at one k-point, with the atoms held where r²SCAN left them after a search in PBEsol, and corrected for its size", "program": "VASP 6.6.1, with our DFT code for the band gap and the permittivities, and pydefect 0.10.1 for the correction", "known_error": "Seven anion vacancies' levels were 0.2 eV from measured ones on average."}, "notes": ["Charges from +1 to −1 were calculated, in a supercell of 84 atoms whose images lie 10.0 Å apart. There, at one mean-value k-point, away from Γ, VASP relaxed nine defect structures with PBEsol, and then, with r²SCAN, the best at each charge that the defect held. A relaxation stops, often at its first step in the second functional, once it is predicted to gain under 4 meV more in the first or 8 meV in the second, and that gain is counted. One that runs out of steps may have up to 50 meV left. The size correction (after Kumagai and Oba) uses a static permittivity of 5.5 to 6.5 by axis. Of three sites it is on the one that is lowest at a charge of +1, by 0.24 and 0.25 eV in PBEsol. Its other charges were started only there, and on another site its levels may differ.", "The remaining notes are on the crystal's structure and ground state.", "The gap of a halide in r²SCAN is typically 25 to 35% too narrow, by our tests."], "caution": "Some of these results are doubtful; see the notes after them.", "structure": {"cell": {"a": 4.744, "b": 14.141, "c": 4.575}, "sites": [["Mg", "4b", 0, 0.1887, 0.25], ["Ga", "4b", 0, 0.4083, 0.25], ["F", "4a", 0.6626, 0, 0], ["F", "8c", 0.1716, 0.3026, 0.0338], ["F", "8c", 0.1953, 0.1018, 0.9973]], "relaxed_in": "r²SCAN", "starting_structure": "a calculated one, made by putting other elements into a structure from the Materials Project or the Crystallography Open Database and relaxing it with the learned potential PET-OMat"}, "values": {"host_band_gap_eV": 12.85, "stable_charges": [1, 0, -1], "further_charges_may_be_stable": true, "transition_levels": [{"charges": "+1/0", "above_valence_band_eV": 9.69, "below_conduction_band_eV": 3.16}, {"charges": "0/-1", "above_valence_band_eV": 9.83, "below_conduction_band_eV": 3.02}]}, "ground_state": {"method": "r²SCAN", "program": "our DFT code", "energy_above_hull_meV_per_atom": 17, "magnetic_order": "none"}, "notes_on_the_results": {"notes": ["VASP then ran DD-RSH-CAM on three of the defect's structures and on the perfect cell, with the atoms held. Those are the states that were stable in r²SCAN or might become so, and the hybrid hasn't tested any other charge. The valence-band top is the perfect cell's highest level, moved by r²SCAN's step from its k-point to the true top, and the gap of 12.8 eV is DD-RSH-CAM's by our DFT code. DD-RSH-CAM's share of exact exchange falls from 100% at short range to 47% at long range, which is the inverse of the crystal's electronic permittivity, and is half way between at 0.3 Å.", "As the Fermi level rises through the gap, the defect's charge seems to go from +1 to 0, then −1. (+1/0) lies 9.69 eV above the valence-band top and 3.16 eV below the conduction-band bottom. (0/−1) lies 9.83 eV above the valence-band top and 3.02 eV below the conduction-band bottom.", "Counting from the valence-band top, the study from r²SCAN's energies, in HSE06's gap of 8.3 eV, has (+1/0) at 6.20 eV; (0/−1) at 6.42 eV. That puts (+1/0) 2.14 eV and (0/−1) 1.91 eV below HSE06's conduction-band bottom.", "At a charge of +1, its nearest Ga (at first 1.84 Å away) moves about 0.35 Å outwards, and its nearest Mg (at first 1.93 Å away) moves about 0.25 Å outwards. At a charge of 0, with one unpaired electron and 66% of the atoms' spin on one Ga, its nearest Ga (at first 1.84 Å away) moves about 0.1 Å inwards, and its nearest Mg (at first 1.93 Å away) moves about 0.1 Å outwards. At a charge of −1, its nearest Ga (at first 1.84 Å away) moves about 0.55 Å inwards, and its nearest Mg (at first 1.93 Å away) moves about 0.2 Å inwards.", "The study in r²SCAN has these doubts, which the hybrid hasn't tested. A separate search, for the crystal's doping limits, found this defect lower, with a formation energy at the valence-band top of 7.20 eV at a charge of −1, though perhaps on another site. So a stable charge or a level may be missing or wrong here.", "The charge 0 is stable by only 0.07 eV, which is within this method's error, so it may not be stable at all. In our tests on seven alkali halides, DD-RSH-CAM's gap was within 0.45 eV of the measured one in five, and 0.8 and 1.3 eV too wide in the two fluorides. So this gap may be too wide, and levels may lie nearer one edge or both than is given."]}, "run_times": {"this_property": ["Our DFT code, r²SCAN DFPT permittivity and Born charges with their ground state (14 atoms, 75 k-points, further k-points of its own for the field's response): 9 s on 16 vCPUs (AMD EPYC).", "Our DFT code, RPA@r²SCAN dielectric matrix at one q-point with its ground state (14 atoms, 6 k-points, 640 empty bands, 150 eV screening cutoff): 28 s on 16 vCPUs (Intel Xeon).", "Our DFT code, DD-RSH-CAM single point (14 atoms, 36 k-points): 58 s on 16 vCPUs (Intel Xeon).", "Our DFT code, r²SCAN single point (14 atoms, 75 k-points): 11 s on 4 vCPUs (Intel Xeon).", "Our DFT code, HSE06 single point (14 atoms, 36 k-points): 16 s on 16 vCPUs (AMD EPYC).", "Our DFT code, r²SCAN single point with band energies (14 atoms, 144 k-points, bands at 4 k-points): 12 s on 4 vCPUs (AMD EPYC).", "Our DFT code, r²SCAN DFPT Γ-point phonons, permittivity and Born charges with their ground state (14 atoms, 75 k-points, further k-points of its own for the field's response): 27 s on 16 vCPUs (AMD EPYC).", "pydefect, finite-size charge corrections, 10 runs: 2 to 3 s each on 4 vCPUs, summing to 24 s.", "Its runs, timed or not, include those on the perfect crystal, and the semilocal search for the defect's structures."]}}